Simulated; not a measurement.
{"formula": "AgSnCl6", "space_group": "C2/m", "property": "effective masses", "method": {"name": "r²SCAN+rVV10 without spin–orbit coupling or phonons, as the bare bands' conductivity masses, averaged over each edge's carriers at 300 K", "program": "The DFT code and BoltzTraP2 26.3.1"}, "notes": ["A carrier's mass is the harmonic mean over directions.", "The distance to the next band is the least at one k-point, among the states within 0.1 eV of the edge.", "The masses are averaged over magnetic domains.", "The moments are held in their order, which a real crystal may have lost at 300 K. Another order, even of nearly the same energy, can halve or double a heavy mass.", "Values are capped at 50 mₑ. A heavier mass is only rough, and the interpolation's noise can make it far too light.", "The remaining notes are on the crystal's structure and ground state.", "Without a U, the gap in r²SCAN+rVV10 of a compound with moments on an open d shell can be several times too narrow.", "r²SCAN+rVV10 can choose the wrong magnetic order, or give one to a crystal that really has none."], "caution": "Some of these results are doubtful; see the notes after them.", "values": {"electron_mass_mₑ": 7.9, "electron_masses_by_direction_mₑ": {"at 6° from [101]": 3.4, "along b": 14, "at 6° from [10−1]": "over 50"}, "electron_mass_within_layers_mₑ": 6.5, "electron_density_of_states_mass_mₑ": 11, "effective_density_of_conduction_states_at_300_K_per_cm3": 8.8e+20, "distance_to_the_next_conduction_band_of_its_spin_eV": 2.11, "hole_mass_mₑ": 7.5, "hole_masses_by_direction_mₑ": {"at 7° from [101]": 4.7, "along b": 6.0, "at 7° from [10−1]": 45}, "hole_mass_within_layers_mₑ": 8.5, "hole_density_of_states_mass_mₑ": 9.1, "effective_density_of_valence_states_at_300_K_per_cm3": 6.9e+20, "distance_to_the_next_valence_band_of_its_spin_eV": 0.1}, "structure": {"cell": {"a": 6.413, "b": 10.588, "c": 6.421, "beta": 111.76}, "sites": [["Ag", "2a", 0, 0, 0], ["Sn", "2d", 0, 0.5, 0.5], ["Cl", "4i", 0.2761, 0, 0.724], ["Cl", "8j", 0.247, 0.1614, 0.2473]], "relaxed_in": "r²SCAN+rVV10", "starting_structure": "a calculated one from the Alexandria database"}, "ground_state": {"method": "r²SCAN+rVV10", "program": "dft", "energy_above_hull_meV_per_atom": 2, "magnetic_order": "antiferromagnetic"}, "notes_on_the_results": {"notes": ["Electrons: 3.40 mₑ at 6° from [101], 14.1 along b and 74 at 6° from [10−1], with a harmonic mean of 7.93. Within the layers the mass runs from 3.40 mₑ at 6° from [101] to 74 at 6° from [10−1], with a harmonic mean of 6.51, or 6.37 with the heavier counted as 50. Their density-of-states mass, with all bands and valleys, is 10.7 mₑ. At the edge's own wavevector, the next band of its spin lies 2.32 eV higher. Among the states within 0.1 eV of the edge, that vertical distance falls to about 2.11 eV.", "The gap of these bands, 0.62 eV, is well under HSE06's, 1.60, so their edges may be other states than the real ones, or have other shapes.", "The magnetic cell is twice as large as the crystal's primitive cell. That folds the bands, so the next band can be the same one, brought from another wavevector."], "on_the_method": {"known_error": "We have no test on magnets or on bands as narrow as its electrons' and holes', whose masses depend strongly on the functional, and whose real carriers often hop as small polarons."}}, "run_times": {"this_property": ["r²SCAN+rVV10 single point with band energies, 6 runs (16 atoms, 108 k-points, spin-polarised): from 22 s (bands at 7 k-points) to 82 s (bands at 320 k-points) on 16 vCPUs (Intel Xeon), summing to 5.4 min.", "BoltzTraP2, band interpolation and Boltzmann transport (16 atoms, 10 bands, 351 irreducible k-points): 9 s on 4 vCPUs (AMD EPYC).", "Together these used 87 vCPU-minutes."]}}